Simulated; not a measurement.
{"formula": "Cs2CuCl4", "space_group": "Pnma", "property": "relaxed structure and ground state", "method": {"name": "LAK", "program": "VASP 6.6.1", "in_general": "The crystal is relaxed with density functional theory in VASP, a plane-wave PAW code, using LAK, a meta-GGA functional, with spin. DFT starts from a learned potential's guess (PET-MAD or PET-OMat) where that lies near the starting structure, and from the starting structure too where the guess goes far. A few collinear magnetic orders are tried wherever a moment survives, and the relaxation keeps the starting symmetry unless such an order lowers it. All this is at 0 K, for perfectly ordered crystals, without zero-point energy, spin–orbit coupling, a Hubbard U or long-range dispersion forces. VASP gives the energies, forces and stresses, and our own optimiser moves the atoms and the cell, with the stress corrected for the finite cutoff."}, "values": {"volume_Å3_per_atom": 32.58, "density_g_per_cm3": 3.43, "formation_energy_eV_per_atom": -1.789, "band_gap_eV": 1.01, "least_direct_gap_eV": 1.01, "magnetic_order": "antiferromagnetic", "net_spin_moment_μB_per_formula_unit": 0.0, "largest_atomic_spin_moment_μB": 0.64}, "structure": {"cell": {"a": 9.766, "b": 7.543, "c": 12.383}, "sites": [["Cs", "4c", 0.0066, 0.25, 0.1717], ["Cs", "4c", 0.1333, 0.25, 0.6037], ["Cu", "4c", 0.2305, 0.25, 0.9187], ["Cl", "4c", 0.0024, 0.25, 0.8789], ["Cl", "4c", 0.3466, 0.25, 0.0776], ["Cl", "8d", 0.2045, 0.0168, 0.3558]], "relaxed_in": "LAK", "starting_structure": "a measured one from the Crystallography Open Database", "before_relaxation": {"space_group": "Pnma", "cell": {"a": 9.76, "b": 7.609, "c": 12.397}, "sites": [["Cs", "4c", 0.0056, 0.25, 0.1748], ["Cs", "4c", 0.134, 0.25, 0.6032], ["Cu", "4c", 0.2305, 0.25, 0.9181], ["Cl", "4c", 0.0054, 0.25, 0.8812], ["Cl", "4c", 0.343, 0.25, 0.0751], ["Cl", "8d", 0.2063, 0.0112, 0.3556]]}}, "measured": ["Measured at an unlisted temperature: a = 9.760 Å, b = 7.609 Å and c = 12.397 Å (McGinnety, Journal of the American Chemical Society 94, 8406, 1972; COD 4124510). The relaxed volume is 0.9% smaller. In the measured cell, the relaxed fractional coordinates put every atom within 0.05 Å of its measured place."], "notes_on_the_results": {"notes": ["Relaxed Cs₂CuCl₄: space group Pnma, 28 atoms in the primitive cell, 32.58 Å³ per atom, 3.43 g/cm³", "Neighbours: Cs1 has 9 Cl at 3.45 to 3.82 Å and 1 Cu at 3.82 Å. Cs2 has 11 Cl at 3.59 to 4.04 Å and 2 Cu at 3.94 and 4.01 Å. Cu has 4 Cl (2 at 2.25, 1 at 2.27 and 1 at 2.28 Å) [CuCl₄, with angles of 99, 102, 127 and 132°]. Cl1 has 1 Cu at 2.28 Å and 5 Cs at 3.61 to 3.82 Å. Cl2 has 1 Cu at 2.27 Å and 5 Cs at 3.48 to 3.79 Å. Cl3 has 1 Cu at 2.25 Å and 5 Cs at 3.45 to 4.04 Å.", "DFT ends in this structure both from the starting structure and from a learned potential's guess.", "Formation energy: −1.789 eV per atom, from bcc Cs (space group Im-3m), fcc Cu (space group Fm-3m) and Cl₂ molecules.", "Magnetism: undecided, since the lowest states are too close to rank with confidence. One has a net moment of 1.0 μB per formula unit, and the results here are for another, which is antiferromagnetic, with no net moment. Spins are parallel out to 6.21 Å, and opposed in all of the Cu–Cu pairs at 6.43 Å and in none at 6.78 Å. The spins form alternating (110) layers, 3.0 Å apart. The moments within atomic spheres, whose radii are about 0.4 of each atom's shortest bond and so grow with it, are Cu ±0.64, Cl1 ±0.06, Cl2 ±0.07, Cl3 ±0.07 μB. With these spins parallel, the net moment is 1.00 μB per formula unit, which counts the spin outside the spheres too.", "This is the lowest state found from ten collinear starts. On the structure relaxed from parallel spins, rougher runs with fewer k-points give the states these energies in meV per Cu, by the share of Cu–Cu pairs that are opposed: all at 6.21 Å and half at 6.43 Å, −0.9; none at 6.21 Å and half at 6.43 Å, −0.8; half at 6.21 Å and all at 6.43 Å, −0.7; half at 6.21 Å and none at 6.43 Å, −0.6; this order (none at 6.21 Å and all at 6.43 Å), −0.2; parallel, 0. With the full k-points, and relaxed only where that promised a gain, this state lies 0.2 meV per Cu below parallel spins. Relaxing this order promised next to no gain, so its structure is the one to which the parallel start relaxed. The order that is lowest in the list ends 0.4 meV per Cu above this one. The gap depends on the order: in LAK and on the same k-points, the other state, with a net moment of 1.0 μB per formula unit, has a gap that is 0.09 eV narrower. In the rougher runs, an opposed order at −0.7 meV per Cu has a gap in LAK that is 0.19 eV wider than parallel spins'. The list leaves out further states, from −0.2 up.", "Band gap (LAK): 1.01 eV, direct, at the zone-boundary point k = (0.5, 0, 0.5). The valence bands are as high at Γ, to within 0.01 eV. Here k is in the reciprocal axes of the conventional cell."]}, "run_times": {"this_calculation": ["The learned potential PET-MAD, first guess at the structure, which DFT may not use (28 atoms): 10 s on 4 vCPUs (AMD EPYC).", "VASP, LAK single point, 6 runs (28 atoms, light settings): from 6.4 min (12 k-points) to 20 min (8 k-points, spin-polarised) on 4 vCPUs, summing to 90 min.", "VASP, LAK single point, 13 runs (spin-polarised): from 5.1 min (28 atoms, 12 k-points, light settings) to 47 min (56 atoms, 8 k-points, light settings) on 16 vCPUs, summing to 4.9 h.", "VASP, LAK single point (56 atoms, 12 k-points, spin-polarised): 42 min on 32 vCPUs (AMD EPYC).", "The learned potential PET-OMat, finite-difference Hessian to precondition DFT's relaxation, 3 runs (28 atoms): 13 to 15 s each on 4 vCPUs (AMD EPYC), summing to 41 s.", "VASP, LAK relaxation, 3 runs (28 atoms, spin-polarised): from 46 min (4 k-points, 13 steps) to 2.7 h (12 k-points, 19 steps) on 16 vCPUs (AMD EPYC), summing to 4.2 h.", "VASP, LAK single point with band energies (28 atoms, 24 k-points, bands at 90 k-points, spin-polarised): 46 min on 32 vCPUs (AMD EPYC).", "Together these used 200 vCPU-hours."]}}